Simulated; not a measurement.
{"material": "A free film of tetragonal (P4₂/nmc) ZrO2 with (100) faces, 8 layers of cations thick, at -1.5% biaxial strain, bare", "series": ["A free film of tetragonal (P4₂/nmc) ZrO2 with (100) faces, 8 layers of cations thick, bare. What changes is the strain.", "A free film of a compound in the phase tetragonal (P4₂/nmc) with (100) faces, 8 layers of cations thick, at -1.5% biaxial strain, bare. What changes is the compound.", "A free film of ZrO2 with faces that come from the fluorite cube's {110}, 8 layers of cations thick, at -1.5% biaxial strain, bare. What changes is the phase and its face."], "method": "Plane-wave PAW DFT in VASP 6.6.1, with static nuclei and a 600 eV cutoff, on a neutral periodic film of Zr16O32 with 14 Å of vacuum and a dipole correction. It was cut from the crystal's r²SCAN+rVV10 structure (indexed on a cell of 3.595, 3.595 and 5.204 Å at 90.0°, 90.0° and 90.0°), with a face of 5.126 × 7.082 Å at 90.0°. Energies are on a 2×1 k-mesh that is shifted off Γ. Levels are on a 2×2 one with Γ, which can miss a band's edge, and so are HSE06's energies, as differences from r²SCAN+rVV10's. One-shot HSE06 is HSE06's energy and levels on r²SCAN+rVV10's orbitals, without self-consistency. There is no vibrational energy, substrate or electrode. The learned potential PET-MAD, with an electrostatic term of ours, relaxed 218 arrangements of a face on 1 cut between the layers of cations, with the inside held, and then 28 whole films. It also relaxed 13 starts made from the forms that like films take at another thickness or strain, in a smaller cell or in a like compound. With steps from PET-MAD, r²SCAN+rVV10 relaxed 6 structures, and this is the lowest. The others ended +0.00, +0.00, +0.52, +0.52 and +0.52 eV from it. One that only DFT keeps may have little or no barrier against leaving its phase. No larger cell was searched, and no other phase unless this film or a like one fell into it. Every atom was free, with no symmetry. The other functionals' values are single points on that structure and on its crystal's. By our own marks, a film keeps its phase if at most a twentieth of its middle layers' bonds break, as few are new, and as vectors they lie within 0.3 Å of the crystal's on average, and keep 40% of the differences between their lengths. A bond that moves by over 1.2 Å counts as broken.", "known_errors": ["r²SCAN+rVV10's bare surface energies, as means over Wulff shapes, against 17 measured on oxides, nearly all by calorimetry on powders: 28% off on average (our mark is 25%), and 7 are too large in size; the changes between them are 79% off (mark 50%), and 37 of 49 go the right way. This missed our marks. The measurements disagree too: monoclinic ZrO2 has 3.45 J/m² by its heat of solution (Radha et al., 2009), and 1.93 by that of adsorbing water (Drazin and Castro, 2015).", "r²SCAN+rVV10's shifts of the outer atoms, against 18 from diffraction on TiO2, Al2O3, MgO and ZnO: 64% off on average (our mark is 40%), and 12 are too large in size; 16 of 18 have the right sign. This missed our marks.", "The crystals' ionisation energies in HSE06, one-shot or self-consistent, against 9 from photoemission on oxides and GaN: 7% off on average (our mark is 10%), and 3 are too large in size; the changes between them are 71% off (mark 50%), and 24 of 27 go the right way. This missed our marks.", "A search with twice the effort, from another seed, found a lower form, by over 0.02 J/m², in 0 of 40 bare films that keep their phase. The largest gain was 0.00 J/m², or 0% of their mean surface energy.", "The records give the forms so found, but a film with no such start may have missed as much.", "In PBEsol, Quantum ESPRESSO's energies for each area differ from VASP's by 1.1% on average, in 82 of our bare films.", "On average over the 319 of our bare ZrO2 films that had both, one-shot HSE06 differs from self-consistent HSE06 by 0.2% in the energy for each area, +0.05 eV (+0.6%) in the ionisation energy and +0.12 eV (+2.4%) in the gap."], "doubts": ["Some of these results are doubtful; see the notes after them."], "thickness_at_the_crystal's_density_nm": 1.45, "r²SCAN+rVV10_phase": "Of the 96 bonds that its middle has as cut, it has broken 12, and it has made 0 new. As vectors they lie 0.35 Å from the crystal's, and have 128% of the differences between their lengths. The coordination there is 6.5. So it has left its phase, as it was cut. Of the compound's crystals that we calculated, each turned and strained to fit, the nearest to its middle is tetragonal (P4₂/nmc), with the atoms a root-mean-square 0.20 Å off, and the next is cubic P-43m (the rhombohedral R3m phase before any strain), at 0.27 Å. That is no close fit.", "energies": {"about": "The film's energy over that of its crystal under the same strain, for the area of its two faces, so it's their mean.", "excess_energy_J_per_m2": {"r²SCAN+rVV10": 1.593, "r²SCAN": 1.317, "PBEsol": 1.208, "LDA": 1.492, "one-shot HSE06": 1.18, "HSE06": 1.181, "spread_as_percent_of_the_main_value": 26}, "the_compound's_usual_phase": "monoclinic (P2₁/c)", "the_film's_energy_over_that_phase's_crystal_meV_per_cation": {"r²SCAN+rVV10": 527.0, "r²SCAN": 473.9, "PBEsol": 427.6, "LDA": 464.7, "one-shot HSE06": 442.5, "HSE06": 440.9}, "its_own_crystal's_part_of_that_meV_per_cation": {"r²SCAN+rVV10": 75.8, "r²SCAN": 100.9, "PBEsol": 85.4, "LDA": 42.3, "one-shot HSE06": 108.2, "HSE06": 106.4}}, "r²SCAN+rVV10_stress": {"about": "The film's stress beyond its crystal's, as the mean of its two faces. It's positive where a face would shrink, and x is along the cell's first axis.", "excess_stress_N_per_m": {"xx": -6.12, "yy": 8.96, "xy": -0.04}, "the_crystal's_own_GPa": {"xx": -5.39, "yy": -4.33, "xy": 0.04}}, "levels_eV": {"the_top's_vacuum_over_the_bottom's": {"r²SCAN+rVV10": 0.0, "r²SCAN": 0.0, "PBEsol": 0.0, "LDA": 0.0, "HSE06": 0.0}, "about_the_edges": "Against the vacuum beside each face. The film's own edges are its last filled and first empty levels, wherever in the film they lie.", "the_film's_own_edges": {"r²SCAN+rVV10": {"top": {"ionisation_energy": 5.85, "electron_affinity": 1.97}, "bottom": {"ionisation_energy": 5.85, "electron_affinity": 1.97}, "gap": 3.88}, "one-shot HSE06": {"top": {"ionisation_energy": 6.61, "electron_affinity": 1.55}, "bottom": {"ionisation_energy": 6.61, "electron_affinity": 1.55}, "gap": 5.06}, "HSE06": {"top": {"ionisation_energy": 6.55, "electron_affinity": 1.59}, "bottom": {"ionisation_energy": 6.55, "electron_affinity": 1.59}, "gap": 4.96}}}, "r²SCAN+rVV10_structure": {"about": "Coordinations are Hoppe's effective ones, with their weighted bond lengths. An anion's charge is Bader's, with its hydrogens'. A face's anions are those down to 1.2 Å under its outer layer of cations.", "space_group_within_0.05_A": "P2_1/m", "its_cut_leaves_two_like_faces": true, "the_crystal": {"coordination": 7.0, "bond_A": 2.159, "bader_charge_e": 2.69, "anions": ["8 O on 4 cations at 2.21 Å, -1.34 e"]}, "layers_of_cations_from_the_top": {"coordination": [5.7, 6.7, 6.4, 6.5, 6.5, 6.4, 6.7, 5.7], "bond_A": [2.109, 2.139, 2.122, 2.134, 2.133, 2.122, 2.139, 2.109], "bader_charge_e": [2.61, 2.65, 2.66, 2.67, 2.67, 2.66, 2.65, 2.61]}, "spacings_between_them_A": [1.229, 2.451, 1.4, 2.316, 1.4, 2.452, 1.227], "their_changes_from_the_crystal's_percent": [-32.4, 34.8, -23.0, 27.3, -23.0, 34.8, -32.6], "each_face's_anions_and_any_foreign_ones_inside": {"top": ["4 O on 3 cations at 2.14 Å, -1.32 e"], "bottom": ["4 O on 3 cations at 2.14 Å, -1.31 e"]}, "cell_A": [[5.126, 0.0, 0.0], [0.0, 7.082, 0.0], [0.0, 0.0, 27.2]], "fractional_positions": {"O": "0.4195 0.5001 0.7432; 0.4195 0.0001 0.7432; 0.9429 0.5000 0.7405; 0.9429 0.0000 0.7405; 0.4607 0.2500 0.6746; 0.4607 0.7500 0.6746; 0.9513 0.2499 0.6706; 0.9513 0.7499 0.6705; 0.7709 0.0000 0.6051; 0.7709 0.5000 0.6051; 0.2630 0.0000 0.6008; 0.2630 0.5000 0.6008; 0.3360 0.7500 0.5352; 0.3360 0.2500 0.5352; 0.8279 0.7499 0.5331; 0.8279 0.2499 0.5331; 0.6719 0.5000 0.4669; 0.6719 0.0000 0.4669; 0.1638 0.9999 0.4648; 0.1638 0.4999 0.4648; 0.2370 0.2499 0.3992; 0.2370 0.7499 0.3992; 0.7291 0.2499 0.3949; 0.7291 0.7499 0.3949; 0.5491 0.9999 0.3295; 0.5491 0.4999 0.3295; 0.0396 0.9999 0.3254; 0.0396 0.4999 0.3254; 0.5574 0.2499 0.2595; 0.5574 0.7499 0.2595; 0.0810 0.2498 0.2568; 0.0810 0.7498 0.2568", "Zr": "0.1947 0.2500 0.7294; 0.1947 0.7500 0.7294; 0.6844 0.5000 0.6842; 0.6844 0.0000 0.6842; 0.0591 0.2500 0.5941; 0.0591 0.7500 0.5941; 0.5426 0.0000 0.5426; 0.5426 0.5000 0.5426; 0.9573 0.2499 0.4574; 0.9573 0.7499 0.4574; 0.4407 0.4999 0.4060; 0.4407 0.9999 0.4060; 0.8159 0.2499 0.3158; 0.8159 0.7499 0.3158; 0.3057 0.9999 0.2707; 0.3057 0.4999 0.2707"}}, "notes_on_the_results": {"doubts": ["This film has left the phase that it was cut from, so its values are those of what it became, and its energy for each area isn't that phase's surface energy. "]}, "run_times": ["a crystal's r²SCAN+rVV10 relaxation in VASP, with steps from PET-MAD, 10 runs (12 to 24 atoms): 274 to 1,537 s each on 16 vCPUs (AMD EPYC, Intel Xeon).", "a crystal's r²SCAN+rVV10 relaxation in VASP, with steps from PET-MAD, 3 runs (12 atoms): 330 to 587 s each on 8 vCPUs (AMD EPYC, Intel Xeon).", "a search of the faces with the learned potential PET-MAD, 2 runs (48 atoms): 212 to 327 s each on 16 vCPUs (AMD EPYC, Intel Xeon).", "a film's r²SCAN+rVV10 relaxation in VASP, with steps from PET-MAD, 6 runs (48 atoms): 390 to 1,920 s each on 16 vCPUs (AMD EPYC, Intel Xeon).", "relaxations with the learned potential PET-MAD, 2 runs (48 atoms): 56 to 82 s each on 8 vCPUs (Intel Xeon).", "a film's single points in VASP, in r²SCAN+rVV10, r²SCAN, PBEsol and the LDA, with Bader's charges by critic2 (48 atoms): 562 s on 16 vCPUs (AMD EPYC).", "a film's one-shot HSE06 single point in VASP, after one in r²SCAN+rVV10 (48 atoms): 757 s on 16 vCPUs (AMD EPYC).", "a film's HSE06 single point in VASP, after one in r²SCAN+rVV10 (48 atoms): 3,615 s on 32 vCPUs (AMD EPYC).", "a crystal's single points in VASP, in r²SCAN+rVV10, r²SCAN, PBEsol and the LDA, with Bader's charges by critic2, 2 runs (12 atoms): 145 to 193 s each on 8 vCPUs (AMD EPYC, Intel Xeon).", "a crystal's one-shot HSE06 single point in VASP, after one in r²SCAN+rVV10, 4 runs (12 atoms): 183 to 250 s each on 8 vCPUs (AMD EPYC).", "a crystal's HSE06 single point in VASP, after one in r²SCAN+rVV10, 4 runs (12 atoms): 728 to 1,148 s each on 32 vCPUs (AMD EPYC).", "a crystal's single points in VASP, in r²SCAN+rVV10, r²SCAN, PBEsol and the LDA, with Bader's charges by critic2, 2 runs (12 atoms): 155 to 179 s each on 16 vCPUs (AMD EPYC)."]}